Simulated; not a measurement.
{"formula": "KYbW2O8", "space_group": "C2/c", "property": "a first look at the phonon spectrum and its stability", "method": {"name": "harmonic phonons in a learned potential, starting from the crystal as relaxed in r²SCAN", "program": "the learned potential PET-OMat", "settings": {"potential": "PET-OMat"}, "run_in": "PET-OMat", "by_quantity": ["standard entropy: PET-OMat, harmonic, on a structure that the potential relaxed and DFT didn't, at 298 K", "heat capacity: PET-OMat, harmonic, at constant volume, on a structure that the potential relaxed and DFT didn't, at 298 K", "highest phonon at Γ without LO–TO splitting: PET-OMat, harmonic, on a structure that the potential relaxed and DFT didn't"], "in_general": "The potential, and not DFT, relaxes the crystal. Force constants come from moving each atom in a supercell. A potential has no electric fields or spins, so the LO–TO splitting is missing. In PET-MAD, 14 of 217 non-magnetic crystals known at room temperature have imaginary modes, and nine in ten of the stable ones' entropies lie within 8% of measured ones (CRC Handbook; Robie and Hemingway, 1995). The potential gives the forces, and no DFT is run. Our own scripts relax the crystal, and find the force constants and frequencies at the calculated wavevectors. phonopy interpolates, and the scripts sum over its modes."}, "notes": ["Dispersion: every mode's frequency in cm⁻¹ along three lines from Γ, in the reciprocal axes of the conventional cell, up to the wave that doubles the primitive cell. A point with * is interpolated."], "values": {"has_no_imaginary_phonon_by_a_learned_potential": true, "lowest_optical_phonon_at_Γ_(negative_if_imaginary)_by_a_learned_potential_in_cm⁻¹": 47, "highest_phonon_at_Γ_without_the_LO_shift_by_a_learned_potential_in_cm⁻¹": 889, "lowest_phonon_among_the_waves_that_double_the_cell_(negative_if_imaginary)_by_a_learned_potential_in_cm⁻¹": 28, "most_imaginary_phonon_(negative_or_0_if_there_is_none)_by_a_learned_potential_in_cm⁻¹": 0, "top_of_the_phonon_spectrum_by_a_learned_potential_in_cm⁻¹": 903, "mean_phonon_frequency_by_a_learned_potential_in_cm⁻¹": 349, "ratio_of_the_lowest_phonon_gap's_upper_edge_to_its_lower_(1_if_there_is_no_gap)_by_a_learned_potential": 1.01, "zero-point_energy_by_a_learned_potential_in_meV_per_atom": 64.9, "vibrational_entropy_at_298_K_by_a_learned_potential_in_J/(K·mol_of_atoms)": 21.7, "harmonic_heat_capacity_at_298_K_by_a_learned_potential_in_J/(K·mol_of_atoms)": 19.2}, "structure": {"cell": {"a": 10.636, "b": 10.266, "c": 7.495, "beta": 130.81}, "sites": [["K", "4e", 0, 0.201, 0.25], ["Yb", "4e", 0, 0.7729, 0.25], ["W", "8f", 0.1978, 0.5002, 0.7349], ["O", "8f", 0.0221, 0.3907, 0.9671], ["O", "8f", 0.1255, 0.0837, 0.689], ["O", "8f", 0.1917, 0.4243, 0.4439], ["O", "8f", 0.2209, 0.1578, 0.1229]], "relaxed_in": "r²SCAN", "starting_structure": "a calculated one from the Materials Project"}, "notes_on_the_results": {"notes": ["Harmonic phonons in the learned potential PET-OMat, which learned PBE, from moving each atom in a supercell at least 14 Å across. The potential itself relaxed the crystal, to 13.66 Å³ per atom, and every value here is for that structure, which DFT didn't relax. The potential has no electric fields, so a polar insulator's LO–TO splitting is missing, and the top of its spectrum may be too low. PET-OMat learned the oxides and fluorides of W with a Hubbard U. PET-OMat takes no spins as input, and learned mostly from parallel ones. PET-OMat learned Yb at one fixed valence.", "Stability: no mode is imaginary at the wavevectors that were calculated. Between them the interpolation dips to 19i cm⁻¹ in a few modes, which is probably its own error. A weak instability to a uniform strain can be missed.", "At Γ the optical modes are at 47, 57, 74, 80, 92, 92, 103, 109, 112, 114, 115, 129, 131, 139, 141, 149, 153, 169, 189, 190, 195, 198, 208, 219, 219, 226, 232, 254, 256, 268, 271, 280, 287, 301, 302, 308, 311, 317, 320, 330, 338, 377, 393, 405, 413, 419, 435, 443, 452, 459, 468, 485, 509, 518, 542, 569, 581, 585, 605, 684, 693, 715, 753, 756, 818, 821, 865, 872 and 889 cm⁻¹. The whole spectrum's top is 903 cm⁻¹.", "On the zone's boundary, where a wave doubles the cell, the lowest mode at each point is 28 cm⁻¹ at q = (1, 0, 0) ≡ (0, 1, 0), 43 cm⁻¹ at q = (1/2, 1/2, 0), 50 cm⁻¹ at q = (1/2, 1/2, 1/2), 65 cm⁻¹ at q = (1, 0, 1/2) and 72 cm⁻¹ at q = (0, 0, 1/2). The softest has 53% of its kinetic energy on W, 27% on Yb and 20% on O, and moves the atoms mostly along a. O moves furthest. Here q is in the reciprocal axes of the conventional cell. After ≡ comes the shortest equivalent wavevector.", "Branches, with each element's share of their kinetic energy: 64 from 0 to 707 cm⁻¹ (63% O, 18% W); 8 from 713 to 903 cm⁻¹ (95% O). The gap between them is 6 cm⁻¹ wide, and the frequency of its upper edge is 1.01 times that of its lower edge.", "The mean frequency is 349 cm⁻¹. By element it is 120 for K, 130 for Yb, 196 for W and 443 for O. At 298 K the root-mean-square displacement along one axis, averaged over all directions, is 0.127 Å for K, 0.073 Å for Yb, 0.073 Å for W and 0.094 Å for O. No displacement here counts as a value, and each may be far off, since they rest on the longest waves, which the interpolation makes too soft.", "The zero-point energy is 64.9 meV per atom, and the vibrational free energy, with it, is 33 meV per atom at 298 K, −61 at 600 K and −240 at 1000 K. At 298 K the entropy is 21.7 and the heat capacity at constant volume 19.2 J/(K·mol of atoms), which is 77% of 3R. These leave out anharmonicity, thermal expansion and any part of the electrons or spins.", "Along (ζ, 0, 0), ζ = 0: 0 (×3), 47, 57, 74, 80, 92, 92, 103, 109, 112, 114, 115, 129, 131, 139, 141, 149, 153, 169, 189, 190, 195, 198, 208, 219, 219, 226, 232, 254, 256, 268, 271, 280, 287, 301, 302, 308, 311, 317, 320, 330, 338, 377, 393, 405, 413, 419, 435, 443, 452, 459, 468, 485, 509, 518, 542, 569, 581, 585, 605, 684, 693, 715, 753, 756, 818, 821, 865, 872, 889; ζ = 1/2*: 31, 44, 45, 71, 82, 86, 93, 96, 101, 102, 114, 115, 123, 123, 130, 132, 139, 144, 158, 161, 167, 170, 179, 189, 194, 206, 207, 217, 222, 228, 248, 260, 262, 274, 281, 289, 291, 294, 314, 314, 322, 323, 330, 375, 380, 389, 409, 414, 421, 436, 443, 450, 460, 467, 479, 513, 521, 565, 579, 585, 593, 638, 676, 699, 717, 743, 744, 846, 857, 868, 872, 887; ζ = 1: 28, 48, 50, 63, 92, 93, 98, 102, 108, 109, 111, 115, 116, 125, 127, 134, 147, 151, 152, 156, 164, 170, 173, 194, 196, 200, 220, 221, 221, 229, 248, 262, 263, 273, 277, 279, 296, 302, 311, 315, 325, 332, 342, 344, 389, 391, 399, 410, 427, 435, 442, 443, 455, 475, 476, 508, 512, 570, 574, 580, 585, 652, 671, 701, 728, 735, 735, 822, 863, 889, 890, 901.", "Along (0, ζ, 0), ζ = 0: as above; ζ = 1/2*: 33, 42, 51, 70, 72, 85, 93, 98, 98, 104, 109, 112, 115, 119, 126, 131, 144, 146, 154, 157, 169, 177, 189, 195, 200, 204, 221, 222, 225, 227, 251, 255, 263, 278, 281, 281, 301, 305, 307, 318, 322, 325, 333, 343, 381, 394, 400, 410, 423, 439, 441, 447, 463, 471, 487, 501, 523, 567, 574, 581, 587, 623, 679, 696, 728, 741, 756, 828, 849, 870, 891, 891; ζ = 1: 28, 48, 50, 63, 92, 93, 98, 102, 108, 109, 111, 115, 116, 125, 127, 134, 147, 151, 152, 156, 164, 170, 173, 194, 196, 200, 220, 221, 221, 229, 248, 262, 263, 273, 277, 279, 296, 302, 311, 315, 325, 332, 342, 344, 389, 391, 399, 410, 427, 435, 442, 443, 455, 475, 476, 508, 512, 570, 574, 580, 585, 652, 671, 701, 728, 735, 735, 822, 863, 889, 890, 901.", "Along (0, 0, ζ), ζ = 0: as above; ζ = 1/4*: 36, 45, 65, 71, 82, 91, 96, 97, 98, 105, 111, 114, 119, 124, 129, 129, 136, 143, 148, 168, 174, 182, 187, 195, 203, 215, 216, 228, 230, 236, 242, 245, 277, 280, 281, 296, 301, 301, 309, 313, 318, 329, 344, 372, 375, 392, 407, 411, 417, 431, 437, 448, 459, 469, 488, 507, 519, 530, 589, 600, 617, 641, 681, 697, 715, 750, 764, 824, 835, 868, 872, 893; ζ = 1/2: 72 (×2), 77 (×2), 91 (×2), 102 (×2), 112 (×2), 122 (×2), 131 (×2), 136 (×2), 143 (×2), 161 (×2), 168 (×2), 187 (×2), 206 (×2), 218 (×2), 223 (×2), 236 (×2), 282 (×2), 288 (×2), 308 (×2), 317 (×2), 339 (×2), 353 (×2), 398 (×2), 410 (×2), 422 (×2), 438 (×2), 465 (×2), 498 (×2), 523 (×2), 596 (×2), 659 (×2), 699 (×2), 737 (×2), 806 (×2), 865 (×2), 878 (×2)."], "on_the_method": {"caveats": ["Stability: no mode is imaginary at the wavevectors that were calculated. Between them the interpolation dips to 19i cm⁻¹ in a few modes, which is probably its own error."]}}, "run_times": {"this_calculation": ["The learned potential PET-OMat, relaxation, and finite-displacement phonons in a supercell (192 atoms, 144 displacements): 89 s on 4 vCPUs (AMD EPYC).", "phonopy, phonon spectrum and thermal properties from given force constants (24 atoms): 3 s on 4 vCPUs (AMD EPYC).", "phonopy, phonon dispersion from given force constants (24 atoms): 2 s on 4 vCPUs (AMD EPYC).", "Together these used 6.3 vCPU-minutes."]}}